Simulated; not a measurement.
{"formula": "CaMn2O2(PO4)2", "space_group": "Fddd", "property": "refractive index and optical absorption", "method": {"name": "r²SCAN+U by independent particles, moved to HSE06's gap, without excitons, local fields, phonons or spin–orbit coupling", "program": "dft", "known_error": "We have no test on magnets, and in our tests on 54 other crystals with direct gaps over 1.2 eV, it missed the refractive index measured below the gap by 3% on average."}, "notes": ["HSE06 can hold up moments and open a false gap in a compound that is really a metal, as many with one d electron or a mixed valence are.", "The onsets share the error of HSE06's gap. In our tests on 44 magnetic insulators of 3d metals, HSE06 missed the measured gap, mostly an edge of absorption, by 0.7 eV on average, and was usually too wide.", "Coordinates of k are in the reciprocal axes of the conventional cell.", "The remaining notes are on the crystal's structure and ground state.", "In our tests on oxides, the gap in r²SCAN with a U missed measured ones by 0.5 eV on average, and was about as often too wide as too narrow.", "r²SCAN+U can choose the wrong magnetic order, or give one to a crystal that really has none."], "caution": "Some of these results are doubtful; see the notes after them.", "values": {"refractive_index_at_long_wavelengths": 2.18, "electronic_permittivity": 4.77, "refractive_index_at_589_nm": 2.39, "refractive_index_at_589_nm_by_polarisation": {"along a": 2.47, "along b": 2.54, "along c": 2.12}, "birefringence_at_long_wavelengths": 0.305, "birefringence_at_589_nm": 0.419, "abbe_number": null, "onset_of_direct_absorption_at_1_per_μm_eV": 1.99, "onset_above_band_gap_eV": 0.56, "onset_of_direct_absorption_at_10_per_μm_eV": 3.48, "direct_absorption_at_589_nm_per_μm": 1.8, "efficiency_of_an_ideal_solar_cell_0.5_μm_thick_by_direct_absorption_percent": 16.2}, "structure": {"origin_choice": 2, "cell": {"a": 7.072, "b": 11.303, "c": 15.801}, "sites": [["Ca", "8a", 0.125, 0.125, 0.125], ["Mn", "16d", 0.5, 0.5, 0.5], ["P", "16g", 0.125, 0.125, 0.3351], ["O", "16g", 0.125, 0.125, 0.5401], ["O", "32h", 0.0481, 0.3667, 0.5265], ["O", "32h", 0.1133, 0.015, 0.8576]], "relaxed_in": "r²SCAN+U (U = 1.7 eV on Mn)", "starting_structure": "a calculated one from the Materials Project"}, "ground_state": {"method": "r²SCAN+U", "program": "dft", "energy_above_hull_meV_per_atom": 90, "magnetic_order": "antiferromagnetic"}, "notes_on_the_results": {"notes": ["Every transition is moved up by 1.14 eV, which makes the least direct gap 1.57 eV, as in HSE06. The band gap in HSE06 is 1.43 eV, and without phonons nothing is absorbed between the two.", "The transition across r²SCAN+U's least direct gap, at the zone-boundary point k = (0, 1, 1), is forbidden or nearly so: its Kane energy 2|p|²/m is under 0.01 eV. The first transition at that point whose mean Kane energy is 1 eV or more lies 2.38 eV higher.", "Direct absorption that is under 1 per μm, but can still matter in a thick piece, begins at the least direct gap of 1.57 eV.", "Some polarisation reaches 1 per μm at 1.95 eV, and at 2.17 eV all of them do, a spread of 0.23 eV. By axis, it is first reached at 1.95 eV along a, 2.17 eV along b and 2.13 eV along c.", "Up to 9 eV, the mean ε₂, smoothed by 0.1 eV, has peaks of 6.8 at 4.2 eV and 3.8 at 5.7 eV.", "Light of 589 nm lies above the direct gap, so the index there is the real part of a complex one, which we haven't tested and which can change fast with the wavelength. The mean index rises by 0.0631 from 656 to 486 nm, for an Abbe number of 22.0, which doesn't count, since the crystal absorbs at or near those wavelengths.", "Sunlight (AM1.5G) offers 31.5 mA/cm² above the band gap of 1.43 eV, of which a film 500 nm thick on a mirror, with no reflection at its front, absorbs 15.7 by direct transitions. With only the radiative loss of a perfect absorber with that gap, a film's efficiency would be 16.2%. That is as uncertain as the absorption near the edge.", "The shift exceeds the gap that it corrects, so the strength of the absorption near the edge is uncertain. Where that absorption is strong, the index is uncertain too, even at long wavelengths. In a magnet one shift for all transitions is crude, and those within an ion's own shell, which colour many such crystals, are missing."]}, "run_times": {"this_property": ["HSE06 single point with band energies (30 atoms, 3×3×3 k-mesh, bands at 4 k-points, spin-polarised): 76 s on 16 vCPUs (AMD EPYC).", "r²SCAN+U single point with independent-particle optics (30 atoms, 135 k-points, 216 bands, k·p interpolation between the k-points, spin-polarised): 1.9 min on 16 vCPUs (AMD EPYC).", "r²SCAN+U single point with independent-particle optics (30 atoms, 135 k-points, 1 k-point for the optics, 64 empty bands, spin-polarised): 80 s on 16 vCPUs (AMD EPYC).", "Together these used 73 vCPU-minutes."]}}